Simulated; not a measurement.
{"film": "densified amorphous SiO₂", "guest": "Be", "charge": "0", "method": "Plane-wave PAW DFT in our DFT code, at Γ, in fixed periodic cells with one added atom of the guest. Many starts were proposed by a learned potential, and r²SCAN found every structure here, with a cutoff of 330 eV, coarse grids and a held total spin. Energies are single points at those structures, with a free spin and the program's search for lower electronic states, in r²SCAN, r²SCAN+rVV10 and PBEsol at 570 eV, and in HSE06 and DD-PBE0 at 510 eV. (The cutoffs are smooth, and the program's warnings quote their upper ends, 10% higher.) Another method may prefer another site, spin or path than r²SCAN's. DD-PBE0 is PBE0 with 1/ε∞ of exact exchange, here 0.43. A full shell with a wide gap was tested for a magnetic state only in r²SCAN. There is no spin–orbit coupling, and no thermal or zero-point term. A cell's highest filled and lowest empty Kohn–Sham levels are given where they lie at the guest, shifted for its images, which can put them outside the gap.", "cells": "The film is modelled by 5 periodic cells, with no surface, which were chosen from 12 for a low energy and a wide gap. Each was built from chosen groups, with no dangling bond, by Wooten, Winer and Weaire's bond switching on our own rough springs, at a chosen 2.7 g/cm³, so its chemistry is assumed, and a deposited film has more defects. The learned potential PET-MAD-S 1.6 then relaxed each, with or without a brief anneal, and kept whichever of 40 or more local disturbances lowered it, and r²SCAN+rVV10 relaxed it to zero stress. This record uses 2 of them.", "check_against_measurements": "This film and charge haven't been checked. In the method's main check, which it missed, singly charged ions' barriers in SiO₂ and As₂Se₃ were about a quarter too low. Six looser comparisons were from 56% too low to 31% too high, and four disputed or doubtful measurements were missed by factors of 2 to 9.", "known_errors": "Cells' barriers scatter by a median 21% of their mean. A missed chain leaves a barrier too high, and a missed site too low. Searched twice as hard from another seed, 11 barriers under 2.8 eV moved by a mean of 7% (37% at worst). Higher ones are usually too high: 11 moved by a mean of 12% (39% at worst), mostly downwards. The RPA, at r²SCAN's structures, differed from 113 full shells' barriers by a mean of 4%, and VASP's r²SCAN from 14 barriers by 1%. In cells four times as large, 9 barriers at charge +1 moved by a mean of 1.4%, and 3 other saddles weren't found again. Real films have rarer and deeper traps, and other defects, than a few small cells do.", "film_alone": {"atoms_in_a_cell": {"Si": 40, "O": 80}, "density_g_per_cm3": 2.57, "r²SCAN_permittivity_at_Γ_as_a_median_of_three_cells": {"static": 4.32, "optical": 2.33}, "gap_at_Γ_eV": {"r²SCAN": 6.37, "r²SCAN+rVV10": 6.26, "PBEsol": 5.62, "HSE06": 7.54, "DD-PBE0": 10.23}}, "definitions": "A cell's barrier is the highest top on the lowest chain of hops found that takes the guest from its lowest site to a site at least 10 Å away, and counts from the lowest site. The search, in r²SCAN, pulled the guest from the low sites in many directions, ran elastic bands between some of them, converged the saddles that mattered, and relaxed to both sides of each. The other methods were run only at the first site and r²SCAN's one or two highest tops, so they can miss their own highest. It's that atom's own barrier, with no field and no other defect. The charge is the whole cell's, and the barrier has no correction for its images. The film's strain energy is that of its atoms as they stand, with the guest taken away, over the untouched film. Its lasting change compares the last site with the first, each emptied and relaxed. Two of the film's atoms count as bonded up to 0.33 Å over their covalent radii's sum, unless both are Si, Ge, B or P and they share two or more N, O or C neighbours. A bond is listed as broken or made only if their distance also changes by over 0.5 Å, and a metal's contacts with metals, Si or Ge aren't listed.", "this_charge's_mean_energy_over_the_stablest_at_mid-gap_eV": {"r²SCAN": 0.0, "HSE06": 0.16}, "mean_barrier_eV": {"r²SCAN": 4.05, "r²SCAN+rVV10": 4.0, "PBEsol": 3.62, "HSE06": 4.07, "DD-PBE0": 4.2}, "methods_spread_percent_of_r²SCAN's": 14, "methods_agree_on_the_cells'_order": true, "rates": {"about": "log₁₀ of the rate a second of such a move, from each method's mean barrier, with an assumed prefactor of 10¹³ a second, no field, and the film and the charge unchanged. An error of 0.2 eV is 1.5 powers of ten at 400 °C.", "100 °C": {"r²SCAN": -41.7, "r²SCAN+rVV10": -41.0, "PBEsol": -35.9, "HSE06": -42.0, "DD-PBE0": -43.7, "r²SCAN's_slowest_and_fastest_cells": [-44.4, -39.0]}, "400 °C": {"r²SCAN": -17.3, "r²SCAN+rVV10": -16.9, "PBEsol": -14.1, "HSE06": -17.5, "DD-PBE0": -18.4, "r²SCAN's_slowest_and_fastest_cells": [-18.8, -15.8]}}, "by_cell": {"cell 1": {"search": "7 paths that a learned potential proposed, 798 pulls (200 of them drawing together atoms of the film that had lost a bond) and 22 bands met 426 sites and 63 converged saddles, in 32,063 force calls, of which the last 5,421 gained little or nothing.", "barrier_eV": {"r²SCAN": 4.25, "r²SCAN+rVV10": 4.22, "PBEsol": 3.75, "HSE06": 4.22, "DD-PBE0": 4.42}, "r²SCAN": {"lowest_site": {"film's_bonds_changed": {"broken": {"Si–O": 2}, "made": {"Si–Si": 1}}, "neighbours_Å": "O 1.47, O 1.49, O 1.71", "cell's_moment_μB": 0, "film's_strain_energy_eV": 8.68, "atoms_within_3.6_Å_of_the_guest_xyz": "O 1.13 -0.77 0.54; O -0.10 0.47 -1.41; O -1.33 0.52 0.94; Si 1.01 0.11 -2.51; Si -1.78 2.10 0.49; O 1.54 1.93 1.43; O -0.46 2.92 0.14; Si 2.63 -1.07 0.91; Si -1.93 -0.29 2.30; O 1.66 -1.39 -2.28; O -0.69 -0.47 3.28; Si 1.06 3.22 0.58; O -2.80 1.93 -0.74; O 2.22 1.22 -2.39; O -2.55 -1.70 1.88"}, "highest_top": {"distance_from_the_lowest_site_Å": 10.4, "film's_bonds_changed_since_then": {"broken": {"Si–O": 2, "Si–Si": 1}, "made": {"Si–O": 3, "Si–Si": 1}}, "neighbours_Å": "O 1.43, O 1.70, O 1.72, O 2.20", "cell's_moment_μB": 0, "highest_filled_level": {"over_the_film's_valence_edge_eV": 1.81, "share_on_the_guest": 0.04}, "film's_strain_energy_eV": 10.15, "atoms_within_3.6_Å_of_the_guest_xyz": "O -0.07 -0.39 1.37; O 0.47 0.78 -1.43; O 0.41 -1.51 -0.70; O -2.12 0.08 -0.56; Si 0.35 -0.76 -2.13; Si 0.45 -2.03 1.03; O -1.14 2.46 -0.44; Si -0.12 2.34 -1.69; Si -2.48 1.60 -0.07; O 1.92 -1.61 1.80; O -1.13 -0.88 -2.75; O 3.02 0.79 0.39; O -1.09 -2.61 1.40; Si -2.50 -0.90 -1.83"}, "hops": [{"top_eV": 3.13, "neighbours_at_the_top_Å": "O 1.46, O 1.65", "next_site_eV": 1.46, "neighbours_there_Å": "O 1.49, O 1.53, Si 2.14", "guest_moves_Å": 3.0, "film's_largest_move_Å": 1.0, "lesser_sites_passed": 1}, {"top_eV": 2.57, "neighbours_at_the_top_Å": "O 1.47, O 1.91, Si 2.08", "next_site_eV": 1.56, "neighbours_there_Å": "O 1.50, O 1.51, O 1.64", "guest_moves_Å": 0.6, "film's_largest_move_Å": 2.1, "lesser_sites_passed": 2}, {"top_eV": 3.92, "neighbours_at_the_top_Å": "O 1.49, O 1.52, O 1.66", "next_site_eV": 0.49, "neighbours_there_Å": "O 1.46, O 1.59, O 1.69, O 1.94", "guest_moves_Å": 2.0, "film's_largest_move_Å": 3.3, "lesser_sites_passed": 4}, {"top_eV": 3.74, "top_is": "the highest point of a pull or a band, as no saddle converged", "neighbours_at_the_top_Å": "O 1.47, O 1.55, O 1.70", "next_site_eV": 2.21, "neighbours_there_Å": "O 1.47, O 1.48, O 1.69", "guest_moves_Å": 3.3, "film's_largest_move_Å": 1.7, "lesser_sites_passed": 4}, {"top_eV": 3.97, "top_is": "the highest point of a pull or a band, as no saddle converged", "neighbours_at_the_top_Å": "O 1.50, O 1.64, O 1.72, O 2.00", "next_site_eV": 1.75, "neighbours_there_Å": "O 1.48, O 1.49, O 1.64", "guest_moves_Å": 5.8, "film's_largest_move_Å": 1.6, "lesser_sites_passed": 6}, {"top_eV": 4.25, "neighbours_at_the_top_Å": "O 1.43, O 1.70, O 1.72, O 2.20", "next_site_eV": 2.54, "neighbours_there_Å": "O 1.45, O 1.47, O 1.67", "guest_moves_Å": 3.6, "film's_largest_move_Å": 1.1, "lesser_sites_passed": 3}], "film's_bonds_changed_at_the_end": {"broken": {"Si–O": 3, "Si–Si": 1}, "made": {"Si–O": 3, "Si–Si": 1}}, "lasting_change_in_the_film_eV": 7.08}}, "cell 2": {"search": "3 paths that a learned potential proposed, 414 pulls (113 of them drawing together atoms of the film that had lost a bond) and 13 bands met 250 sites and 25 converged saddles, in 15,766 force calls, of which the last 7,684 gained little or nothing.", "barrier_eV": {"r²SCAN": 3.85, "r²SCAN+rVV10": 3.79, "PBEsol": 3.49, "HSE06": 3.92, "DD-PBE0": 3.98}, "r²SCAN": {"lowest_site": {"film's_bonds_changed": {"broken": {"Si–O": 1}}, "neighbours_Å": "O 1.47, O 1.75, Si 2.22", "guest's_Bader_charge_e": 1.7, "cell's_moment_μB": 0, "highest_filled_level": {"over_the_film's_valence_edge_eV": 1.77, "share_on_the_guest": 0.27}, "film's_strain_energy_eV": 5.85, "atoms_within_3.6_Å_of_the_guest_xyz": "O 1.03 -0.76 -0.72; O -1.56 -0.36 -0.70; Si 0.41 1.76 1.29; O -2.13 -0.53 1.69; Si 2.45 -0.43 -1.34; Si -1.50 -0.58 -2.36; Si -2.93 -0.37 0.30; O -0.30 0.26 -3.00; O -1.10 2.36 1.69; O 1.25 2.96 0.47; O 3.16 0.94 -0.78; O 1.25 1.69 2.72; O -0.18 3.08 -1.70"}, "highest_top": {"distance_from_the_lowest_site_Å": 4.6, "film's_bonds_changed_since_then": {"made": {"Si–O": 1}}, "neighbours_Å": "O 1.68, O 1.70", "guest's_Bader_charge_e": 0.62, "cell's_moment_μB": 0.0, "guest's_Hirshfeld_moment_μB": 0.05, "highest_filled_level": {"over_the_film's_valence_edge_eV": 4.85, "share_on_the_guest": 0.54}, "film's_strain_energy_eV": 1.29, "atoms_within_3.6_Å_of_the_guest_xyz": "O -1.00 0.01 -1.35; O 1.20 0.59 -1.05; Si 0.25 0.31 -2.39; Si -2.08 -1.28 -1.36; O 1.33 1.12 2.46; O 2.10 -1.32 1.80; Si 0.82 -2.36 1.80; Si 2.81 1.03 -0.93; O -0.63 -1.96 2.38; O -1.48 -2.75 -1.07; O 0.57 -1.09 -3.06; O 0.54 -3.31 0.56; O -3.29 -0.86 -0.36; Si 0.32 2.39 2.49; O -3.01 1.73 -0.09; O 0.76 3.26 1.16"}, "hops": [{"top_eV": 2.75, "neighbours_at_the_top_Å": "O 1.43, O 1.55, O 1.60", "next_site_eV": 0.7, "neighbours_there_Å": "O 1.48, O 1.53, Si 2.15", "guest_moves_Å": 2.3, "film's_largest_move_Å": 2.0, "lesser_sites_passed": 4}, {"top_eV": 2.48, "neighbours_at_the_top_Å": "O 1.47, O 1.67, O 1.93, Si 2.20", "next_site_eV": 1.52, "neighbours_there_Å": "O 1.45, O 1.64, Si 2.15", "guest_moves_Å": 1.4, "film's_largest_move_Å": 1.6}, {"top_eV": 3.78, "neighbours_at_the_top_Å": "O 1.66, O 1.73", "next_site_eV": 2.79, "neighbours_there_Å": "O 1.69, O 1.76, Si 2.29", "guest_moves_Å": 1.9, "film's_largest_move_Å": 1.6}, {"top_eV": 3.85, "neighbours_at_the_top_Å": "O 1.68, O 1.70", "next_site_eV": 0.78, "neighbours_there_Å": "O 1.45, O 1.59, Si 2.08", "guest_moves_Å": 4.1, "film's_largest_move_Å": 1.5, "lesser_sites_passed": 1}, {"top_eV": 1.79, "neighbours_at_the_top_Å": "O 1.44, O 1.58, Si 2.29", "next_site_eV": 1.0, "neighbours_there_Å": "O 1.44, O 1.69, Si 2.04", "guest_moves_Å": 1.6, "film's_largest_move_Å": 1.7, "lesser_sites_passed": 1}, {"top_eV": 3.1, "neighbours_at_the_top_Å": "O 1.49, O 1.74, Si 2.26", "next_site_eV": 1.15, "neighbours_there_Å": "O 1.45, O 1.72, Si 2.19", "guest_moves_Å": 4.9, "film's_largest_move_Å": 1.4, "lesser_sites_passed": 5}], "film's_bonds_changed_at_the_end": {"broken": {"Si–O": 1}, "made": {"Si–O": 1}}, "lasting_change_in_the_film_eV": 0.0}}}, "doubts": ["Some of these results are doubtful; see the notes after them."], "notes_on_the_results": {"doubts": ["In cell 1 the guest leaves the film damaged, so a lower way probably exists, which may be a collective one."]}, "run_times": ["further relaxations at one charge, in r²SCAN at the searches' cutoff, in our DFT code, 2 runs (121 atoms): 73 to 82 s each on one H100.", "a stretch of the search for hops, in r²SCAN at the searches' cutoff, in our DFT code, 4 runs (121 atoms): 540 to 2,725 s each on one H100.", "searches for saddles and their ends with a learned potential, and not DFT, 4 runs (121 atoms): 523 to 632 s each on one shared H100.", "saddles from proposed paths, in r²SCAN at the searches' cutoff, in our DFT code, 2 runs (121 atoms): 69 to 137 s each on one H100.", "bands that could complete a lower chain, in r²SCAN at the searches' cutoff, in our DFT code, 2 runs (121 atoms): 39 to 45 s each on one H100.", "single points in r²SCAN, with the search for lower states, in our DFT code, 7 runs (120 to 121 atoms): 95 to 762 s each on 8 vCPUs (AMD EPYC 9755).", "single points in r²SCAN, then r²SCAN+rVV10, then PBEsol, with the search for lower states, in our DFT code, 5 runs (121 atoms): 84 to 837 s each on 8 vCPUs (AMD EPYC 9755).", "single points in HSE06, then DD-PBE0, with the search for lower states, in our DFT code, 5 runs (121 atoms): 14 to 35 s each on one H100.", "relaxations of the film with the guest taken out, in r²SCAN at the searches' cutoff, in our DFT code, 2 runs (120 atoms): 202 to 337 s each on 4 vCPUs (AMD EPYC 9755)."]}